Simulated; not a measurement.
{"formula": "CuAuIn2S4", "space_group": "Fmm2", "property": "spin–orbit splittings at the band edges", "method": {"name": "r²SCAN with spin–orbit coupling", "program": "dft", "known_error": "In our tests on 11 semiconductors with no atom heavier than tellurium, r²SCAN's split-off energies were typically 5% under the measured ones (in Carrier and Wei, arXiv:cond-mat/0403409), while its gaps are usually too narrow, and its spin splittings have had only one test against measurement (Sakano et al., arXiv:1205.3005)."}, "notes": ["The bands, and so the gap, were made self-consistent with spin–orbit coupling, with no atom moved.", "Coordinates of k are in the reciprocal axes of the conventional cell.", "The remaining notes are on the crystal's structure and ground state.", "r²SCAN puts Cu's and Ag's filled d levels too high, so such a compound's gap is typically 0.6 to 1.1 eV too narrow, and can close."], "caution": "Some of these results are doubtful; see the notes after them.", "values": {"r²SCAN_gap_without_the_coupling_eV": 0.96, "r²SCAN_gap_with_the_coupling_eV": 0.96, "valence_top_at": "near k = (0, 0.04, 0)", "conduction_bottom_at": "Γ", "valence_spin_splitting_meV": 19, "valence_spin_splitting_coefficient_α_eV_Å": 0.3, "conduction_spin_splitting_meV": 0, "conduction_spin_splitting_coefficient_α_eV_Å": 0.09}, "structure": {"cell": {"a": 7.994, "b": 7.987, "c": 11.441}, "sites": [["Cu", "4a", 0, 0, 0], ["Au", "4a", 0, 0, 0.4008], ["In", "8b", 0.25, 0.25, 0.2263], ["S", "8c", 0, 0.2469, 0.0972], ["S", "8d", 0.2151, 0, 0.8612]], "relaxed_in": "r²SCAN", "starting_structure": "a calculated one from the Alexandria database"}, "ground_state": {"method": "r²SCAN", "program": "dft", "energy_above_hull_meV_per_atom": 51, "magnetic_order": "none"}, "notes_on_the_results": {"notes": ["r²SCAN's gap with the coupling, 0.96 eV, is well under HSE06's with spin–orbit coupling, 1.76, which can make the spin splittings many times too large.", "Without the coupling, the valence edge at Γ has three levels within 170 meV. With it, the second pair of levels there lies 122 meV lower than the first, and the third 196 meV lower. The closest fit to one threefold level has a split-off energy of 77 meV. That doesn't count as a value, since unrelated levels can fit an energy so far under their spread by chance.", "Without the coupling, the conduction edge isn't a threefold level that lies clear of the other bands, so it gets no split-off energy.", "Spins at the valence edge: the band's two branches lie 19 meV apart. The edge lies 0.033 Å⁻¹ from Γ, where time reversal makes them meet, and 5.1 meV higher than the band there. Near Γ they part by 2αk, with a linear coefficient α of 0.30 eV Å along [0 1 0], 0.10 along [1 0 0], and next to nothing at right angles to both. The spins keep mostly to one axis, along [1 0 0]. Their component along it makes up 92% of their squared length, with each direction of k weighted by its splitting squared. Rashba's pattern makes up 22% of the spins' squared length, with the same weights.", "Spins at the conduction edge: the band's two branches lie within 1 meV of each other. Near Γ they part by 2αk, with a linear coefficient α of 0.09 eV Å along [1 0 0] and next to nothing across it. The spins keep mostly to one axis, along [0 1 0]. Their component along it makes up 98% of their squared length, with each direction of k weighted by its splitting squared. Rashba's pattern makes up 65% of the spins' squared length, with the same weights."]}, "run_times": {"this_property": ["r²SCAN+SOC single point with band energies (8 atoms, 75 k-points, with a search for the band edges over many further k-points): 27 s on 16 vCPUs (AMD EPYC)."]}}